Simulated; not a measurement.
{"material": "amorphous Sb₅₇Te₂₈Se₁₅", "family": "selector and phase-change alloys", "design": {"base": "Sb", "second": "Te", "second_percent": 28, "third": "Se", "third_percent": 15, "fourth": null, "fourth_percent": 0}, "nominal_atomic_percent": {"Sb": 57.0, "Se": 15.0, "Te": 28.0}, "method": "One cell of this glass, which learned potentials quenched from the melt and DFT then relaxed. One cell's values scatter about the glass's. The melts were cooled under a load, which was chosen to bring six trial glasses near their measured densities. So fast a quench leaves more disorder than a real glass has, and the composition may really crystallise or unmix. The cells were relaxed in r²SCAN+rVV10 at one k-point, without spin, first by VASP and then more tightly by our DFT code, which moved this cell's atoms by up to 0.04 Å. The density, the neighbours, the spectrum and HSE06's levels are our DFT code's, of the cells as it left them. The moduli, the formation energy and any dielectric constant are VASP's, of the cells as VASP had left them. A cell counts as relaxed if no force is over 0.15 eV/Å. A learned potential proposes how the ions follow a strain or a field, and directions in which it slides are pinned. That can leave one cell's modulus a fifth too high. The moduli are Voigt's averages, an upper bound. Neighbours are counted within 0.4 Å of the sum of their covalent radii but not across four-membered rings, and their means are over the atoms. The mean bond length averages each kind of bond's median. The formation energy is from the elements' crystals and molecules, whose runs had their own cutoff and k-meshes, with no correction. The electrons' responses are plain r²SCAN's. The spectrum is our DFT code's, of independent electrons on a 2×2×2 mesh, with the empty bands raised by HSE06's shift. Tauc's line is fitted where α is 100,000 to 400,000 per cm. The index is at 1550 nm, from that spectrum alone. The index leaves out the defects' absorption, below the Tauc gap or under 0.25 eV in r²SCAN. A nearly gapless cell's index can be a fifth from the others'. In plain r²SCAN this cell's gap is 0.33 eV at Γ, but 0.01 eV on the spectrum's mesh, so a gap at Γ overstates its band gap.", "check_against_measurements": {"summary": "Against measurements on chalcogenide films and glasses, this method's mean error, and its root-mean-square error in a change, were: density 3% low and 4% (32 cases, and 1 with no value); Young's modulus 14% low and 20% (32 cases); index 7% high and 11% (18 cases); dielectric constant κ 4% high and 24% (8 cases, and 2 with no value); Tauc gap 22% low and 29% (27 cases). Over amorphous materials of all sorts, they were 1% high and 2% for 50 bond lengths, and 1% high and 13% for 53 coordination numbers. Between like materials the Tauc gap did no better than predicting no change. There were too few cases to judge dielectric constant κ. No formation energy or thermal conductivity was compared. The check didn't have our DFT code's relaxation, spectra and levels, so the errors with those are untested.", "properties": {"density": {"bar": "met", "least_change_taken_as_resolved": "10%"}, "Young's modulus": {"bar": "missed, with an error in a change of 20%, against a bar of 13% and 44% for predicting no change", "least_change_taken_as_resolved": "22%"}, "refractive index": {"bar": "missed, with an error in a change of 11%, against a bar of 3.5% and 22% for predicting no change", "least_change_taken_as_resolved": "13%"}, "mean bond length": {"bar": "missed, with an error in a change of 2.7% among films, against a bar of 2% and 22% for predicting no change", "least_change_taken_as_resolved": "4%"}, "mean coordination number": {"bar": "missed, with an error in a change of 13% (15% among films), against a bar of 10% and 69% for predicting no change", "least_change_taken_as_resolved": "17%"}}, "failed": {"Tauc gap, between like materials": "an error in a change of 29%, against a bar of 9% and 24% for predicting no change"}}, "atoms_in_the_cell": {"Sb": 56, "Se": 15, "Te": 28}, "density_g_per_cm3": 5.897, "youngs_modulus_gpa": null, "mean_coordination": 2.646, "mean_bond_length_angstrom": 2.831, "formation_energy_ev_per_atom": 0.0, "refractive_index": 4.99, "tauc_gap_ev": null, "bulk_modulus_gpa": null, "shear_modulus_gpa": null, "hse06_gap_between_levels_at_gamma_ev": 0.471, "failures": ["It gave no response to a field. As VASP had left it, its gap in r²SCAN is under 0.25 eV, which is too narrow for a finite field."], "structure_from_the_learned_potential": {"cubic_cell_side_angstrom": 14.645, "positions_angstrom": {"Sb": [[10.997, 7.198, 2.38], [12.557, 7.572, 12.049], [7.762, 11.923, 10.639], [4.714, 7.405, 11.822], [0.165, 11.109, 11.908], [2.755, 6.418, 13.762], [13.326, 3.25, 3.879], [4.314, 14.162, 1.466], [13.671, 9.009, 8.456], [10.775, 14.221, 1.088], [9.039, 2.39, 2.328], [13.601, 14.447, 0.564], [3.456, 13.96, 11.425], [4.97, 8.36, 7.818], [10.662, 7.376, 5.228], [0.317, 7.7, 1.259], [0.829, 11.516, 1.747], [7.941, 8.619, 4.629], [1.241, 2.617, 10.096], [2.811, 11.946, 8.355], [5.522, 14.603, 13.344], [3.16, 4.897, 5.853], [5.929, 11.116, 5.266], [13.724, 2.689, 14.521], [14.235, 5.262, 7.294], [7.588, 4.797, 3.394], [2.032, 5.999, 2.998], [9.627, 4.709, 5.445], [6.551, 2.735, 6.325], [11.516, 12.176, 8.413], [1.829, 14.413, 7.124], [0.055, 11.652, 9.098], [11.72, 9.985, 2.415], [4.443, 5.766, 1.424], [7.582, 0.133, 5.326], [3.066, 11.301, 12.702], [3.581, 3.787, 12.719], [8.16, 7.384, 2.064], [9.597, 8.675, 8.78], [13.38, 4.099, 10.444], [11.202, 13.123, 3.73], [10.79, 12.025, 13.776], [11.015, 0.45, 10.587], [9.075, 4.607, 9.99], [3.267, 10.016, 6.182], [6.442, 4.393, 11.271], [12.378, 0.276, 7.259], [2.857, 14.394, 4.219], [8.522, 8.696, 12.697], [4.628, 4.892, 8.528], [7.298, 4.9, 14.014], [14.217, 13.161, 5.793], [2.567, 9.42, 0.713], [6.641, 1.455, 10.615], [5.75, 6.932, 5.363], [7.931, 12.437, 1.637]], "Se": [[14.231, 9.274, 3.278], [1.498, 2.108, 12.667], [2.137, 13.455, 0.235], [1.155, 3.32, 6.505], [6.803, 10.205, 7.765], [2.212, 11.841, 3.984], [3.783, 9.65, 10.756], [5.146, 13.615, 5.785], [13.789, 5.403, 12.847], [9.158, 10.27, 0.792], [7.701, 7.761, 10.378], [11.839, 10.227, 6.723], [8.828, 12.01, 4.128], [6.179, 8.271, 13.822], [6.915, 0.721, 2.877]], "Te": [[12.934, 13.739, 12.414], [13.512, 6.011, 4.662], [8.487, 2.372, 14.206], [8.836, 2.014, 8.752], [10.925, 10.385, 10.76], [4.634, 2.011, 8.49], [8.834, 12.945, 8.019], [0.971, 3.245, 2.085], [11.614, 6.65, 9.401], [5.275, 11.51, 2.211], [1.034, 8.101, 6.76], [11.692, 3.874, 1.634], [2.345, 5.496, 10.001], [11.38, 2.854, 12.069], [12.197, 3.208, 7.701], [10.652, 1.033, 4.944], [6.257, 11.879, 13.366], [5.502, 13.305, 9.531], [0.516, 8.359, 11.261], [14.602, 0.038, 9.463], [4.413, 2.932, 0.64], [8.151, 5.935, 7.557], [3.937, 8.295, 3.363], [8.819, 14.149, 12.131], [9.779, 6.255, 13.466], [14.559, 0.228, 3.574], [12.869, 10.169, 14.466], [4.392, 2.793, 4.45]]}}, "structure_relaxed_by_dft": {"cubic_cell_side_angstrom": 14.827, "positions_angstrom": {"Sb": [[11.06, 7.276, 2.497], [12.571, 7.618, 11.996], [7.746, 12.204, 11.272], [4.939, 7.574, 11.983], [14.752, 11.153, 11.901], [2.883, 6.552, 13.726], [13.562, 3.424, 3.744], [4.428, 14.261, 1.714], [13.875, 9.12, 8.46], [10.981, 14.425, 1.066], [9.17, 2.442, 2.49], [13.778, 14.615, 0.448], [3.385, 13.94, 11.433], [5.047, 8.429, 7.972], [10.675, 7.473, 5.357], [0.45, 7.949, 1.175], [0.858, 11.772, 1.639], [8.022, 8.666, 4.66], [1.153, 2.657, 10.341], [2.801, 12.095, 8.575], [5.132, 0.423, 13.3], [3.239, 4.805, 5.95], [6.029, 11.075, 5.52], [13.823, 2.688, 14.653], [14.535, 5.096, 7.289], [7.711, 4.823, 3.49], [2.159, 6.305, 2.957], [9.689, 4.812, 5.61], [6.526, 2.487, 6.646], [11.624, 12.277, 8.475], [1.907, 14.596, 7.352], [0.02, 11.77, 9.079], [11.794, 10.062, 2.353], [4.485, 6.027, 1.268], [7.753, 14.823, 5.548], [2.772, 11.29, 12.78], [3.647, 3.872, 12.826], [8.21, 7.345, 2.132], [9.786, 8.711, 8.828], [13.458, 4.179, 10.651], [11.416, 13.243, 3.689], [10.926, 12.202, 13.962], [10.835, 0.474, 10.318], [9.27, 4.529, 10.141], [3.279, 10.135, 6.432], [6.645, 4.25, 11.438], [12.618, 0.318, 7.252], [2.947, 14.329, 4.262], [8.694, 8.804, 12.829], [4.633, 4.771, 8.609], [7.426, 4.957, 14.144], [14.515, 13.487, 5.816], [2.666, 9.719, 0.655], [6.742, 1.305, 10.997], [5.797, 7.02, 5.506], [8.05, 12.689, 1.777]], "Se": [[14.344, 9.41, 3.156], [1.531, 2.197, 12.882], [2.278, 13.679, 0.355], [1.191, 3.214, 6.288], [6.853, 10.282, 7.946], [2.177, 11.833, 3.938], [3.797, 9.716, 10.967], [5.523, 13.545, 6.118], [13.791, 5.437, 12.959], [9.2, 10.554, 0.768], [7.872, 7.931, 10.513], [11.886, 10.413, 6.738], [9.074, 12.146, 4.192], [6.329, 8.634, 13.929], [7.008, 0.743, 3.147]], "Te": [[13.091, 13.931, 12.588], [13.645, 6.121, 4.798], [8.488, 2.41, 14.58], [9.044, 2.071, 8.678], [11.243, 10.448, 10.735], [4.599, 1.903, 8.753], [8.95, 13.118, 8.351], [0.916, 3.452, 1.868], [11.744, 6.651, 9.386], [5.465, 11.659, 2.365], [0.997, 8.346, 6.635], [11.802, 3.915, 1.567], [2.441, 5.577, 10.128], [11.404, 2.758, 12.012], [12.484, 3.185, 7.681], [10.986, 0.964, 4.932], [6.242, 12.652, 13.727], [5.592, 13.348, 9.803], [0.37, 8.39, 11.216], [0.05, 0.088, 9.567], [4.464, 3.255, 0.671], [8.195, 5.944, 7.74], [3.96, 8.464, 3.748], [9.003, 14.52, 12.35], [9.906, 6.323, 13.646], [0.287, 0.343, 3.609], [12.861, 10.159, 14.561], [4.566, 2.724, 4.601]]}}, "structure_as_vasp_had_left_it": {"cubic_cell_side_angstrom": 14.825, "positions_angstrom": {"Sb": [[11.064, 7.273, 2.475], [12.557, 7.625, 12.01], [7.743, 12.189, 11.253], [4.937, 7.576, 11.979], [14.74, 11.167, 11.909], [2.874, 6.563, 13.735], [13.556, 3.414, 3.752], [4.432, 14.253, 1.703], [13.872, 9.1, 8.483], [10.988, 14.435, 1.066], [9.181, 2.43, 2.484], [13.801, 14.612, 0.464], [3.373, 13.941, 11.439], [5.051, 8.427, 7.982], [10.701, 7.475, 5.348], [0.433, 7.943, 1.18], [0.84, 11.756, 1.65], [8.031, 8.674, 4.666], [1.155, 2.657, 10.348], [2.812, 12.091, 8.578], [5.136, 0.423, 13.313], [3.244, 4.814, 5.931], [6.03, 11.064, 5.507], [13.823, 2.693, 14.638], [14.538, 5.107, 7.297], [7.715, 4.818, 3.495], [2.146, 6.286, 2.965], [9.705, 4.809, 5.614], [6.529, 2.493, 6.637], [11.631, 12.277, 8.466], [1.914, 14.594, 7.343], [0.018, 11.768, 9.071], [11.775, 10.074, 2.343], [4.489, 6.026, 1.281], [7.749, 14.812, 5.543], [2.772, 11.295, 12.793], [3.644, 3.876, 12.823], [8.202, 7.349, 2.13], [9.77, 8.716, 8.812], [13.453, 4.186, 10.653], [11.422, 13.238, 3.691], [10.943, 12.214, 13.945], [10.822, 0.467, 10.289], [9.273, 4.548, 10.164], [3.279, 10.127, 6.422], [6.628, 4.264, 11.446], [12.626, 0.313, 7.257], [2.954, 14.337, 4.265], [8.693, 8.817, 12.822], [4.644, 4.782, 8.609], [7.418, 4.967, 14.157], [14.515, 13.468, 5.804], [2.669, 9.703, 0.68], [6.744, 1.307, 11.001], [5.805, 7.017, 5.51], [8.055, 12.691, 1.766]], "Se": [[14.338, 9.416, 3.162], [1.523, 2.188, 12.895], [2.269, 13.666, 0.354], [1.193, 3.223, 6.282], [6.864, 10.282, 7.947], [2.168, 11.837, 3.951], [3.796, 9.726, 10.964], [5.506, 13.538, 6.106], [13.791, 5.436, 12.971], [9.215, 10.549, 0.757], [7.862, 7.923, 10.513], [11.867, 10.393, 6.741], [9.076, 12.137, 4.186], [6.326, 8.633, 13.932], [7.004, 0.728, 3.133]], "Te": [[13.106, 13.935, 12.586], [13.641, 6.126, 4.794], [8.489, 2.41, 14.564], [9.036, 2.096, 8.676], [11.238, 10.447, 10.74], [4.598, 1.907, 8.744], [8.948, 13.132, 8.348], [0.918, 3.458, 1.868], [11.739, 6.654, 9.384], [5.472, 11.641, 2.363], [1.005, 8.317, 6.66], [11.79, 3.913, 1.57], [2.435, 5.575, 10.128], [11.395, 2.753, 12.012], [12.482, 3.191, 7.685], [10.966, 0.964, 4.942], [6.238, 12.631, 13.722], [5.585, 13.367, 9.798], [0.368, 8.389, 11.22], [0.047, 0.084, 9.559], [4.473, 3.248, 0.669], [8.196, 5.952, 7.736], [3.958, 8.46, 3.732], [9.004, 14.506, 12.347], [9.912, 6.331, 13.646], [0.284, 0.353, 3.603], [12.881, 10.158, 14.551], [4.564, 2.718, 4.584]]}}, "notes_on_the_results": {"why_null": "Values of tauc_gap_ev that aren't known to be sound are left out. Values of youngs_modulus_gpa, bulk_modulus_gpa and shear_modulus_gpa that aren't known to be sound are left out."}, "run_times": ["melt and quench on a learned NEP in LAMMPS, and an anneal on PET-MAD-S 1.6, 6 runs (99 to 101 atoms): 1,009 to 1,516 s each on 4 vCPUs (AMD EPYC).", "r²SCAN+rVV10 relaxation in our DFT code, 6 runs (99 to 101 atoms): 123 to 148 s each on 8 vCPUs (AMD EPYC).", "r²SCAN optical spectrum and HSE06 levels in our DFT code, 6 runs (99 to 101 atoms): 142 to 240 s each on 16 vCPUs (AMD EPYC)."]}